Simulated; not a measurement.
{"formula": "Ru", "space_group": "P6_3/mmc", "property": "the elastic constants, and the bulk, shear and Young's moduli", "method": {"name": "small strains, starting from the crystal as relaxed in optB86b-vdW", "program": "VASP 6.6.1", "run_in": "optB86b-vdW", "as_run": ["VASP strained the relaxed crystal, in optB86b-vdW."], "in_general": "The cell is strained slightly along each independent direction, its atoms are relaxed, and the elastic constants are read from the stresses, in the ground state's own method and magnetic order. The moduli are Hill's means for a dense polycrystal at 0 K. They say how a perfect crystal gives at first, and nothing of when it yields or breaks. Our DFT code, VASP or ABINIT gives the forces and stresses, and our own scripts fit the constants to them. Outside our DFT code they also relax the atoms, and they correct VASP's stress for its cutoff."}, "notes": ["VASP strained the relaxed crystal, in optB86b-vdW."], "values": {"bulk_modulus_in_GPa": 331, "shear_modulus_in_GPa": 205, "Young's_modulus_in_GPa": 510}, "structure": {"cell": {"a": 2.707, "c": 4.271}, "sites": [["Ru", "2c", "1/3", "2/3", 0.25]], "relaxed_in": "optB86b-vdW", "starting_structure": "a measured one from the Crystallography Open Database"}, "notes_on_the_results": {"notes": ["Elastic constants in GPa (atoms relaxed under strains of about 2%, x along a and y in the plane of a and b): C₁₁ = 597, C₁₂ = 194, C₁₃ = 182, C₃₃ = 674, C₄₄ = 195.", "A polycrystal, by Hill's mean: bulk modulus 331 GPa, shear modulus 205 GPa, Young's modulus 510 GPa, Poisson's ratio 0.24."]}, "run_times": {"this_calculation": ["The learned potential PET-OMat, finite-difference Hessian to precondition DFT's relaxation, 4 runs (2 atoms): 1 to 11 s each on 4 vCPUs (AMD EPYC), summing to 21 s.", "VASP, optB86b-vdW relaxation in a fixed cell for the elastic constants, 4 runs (2 atoms, 17,100 k-points): from 65 s (1 step) to 13 min (2 steps) on 16 vCPUs, summing to 24 min.", "Together these used 6.4 vCPU-hours."]}}